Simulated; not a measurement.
{"property": "core-level binding energies and their shifts (XPS)", "surface": "amorphous Si₂N₂O with 1.7 NH₂, 3.4 OH and 3.4 NH per nm²", "species": "HfF4 (hafnium tetrafluoride), adsorbed whole. Its Hf is bonded to 2 N of the surface. It accepts 2 hydrogen bonds.", "series": ["Core levels after adsorption of compounds of Hf on amorphous Si₂N₂O with 1.7 NH₂, 3.4 OH and 3.4 NH per nm², changing the ligands"], "slab": "The slab was cut from a glass that learned NEP potentials quenched from the melt, and that r²SCAN+rVV10 relaxed to zero stress. Its lower part is held, and the cut bonds there are capped with H. The learned PET-MAD-S 1.6 annealed both the glass and the slab's top, and r²SCAN+rVV10 then chose among several forms. Here its cell has 38 N, 18 O, 35 Si, 24 H, Hf and 4 F in all, on 1.18 nm², which makes 0.85 of the added species per nm². This is one patch of 1.2 nm² of one glass, whose sites differ from each other and from other patches'. Its top has tetrahedra that share an edge, which may be unusually reactive. The clean face is metastable, as a rearranged form of a slab of 115 atoms lies about 2.6 eV lower in r²SCAN+rVV10.", "definition": "A binding energy is the energy that takes one electron out of that atom's core shell, with the other electrons relaxed and the nuclei held, as in the main line of an X-ray photoelectron spectrum (XPS). It counts from the clean face's vacuum level, with the substrate's own lines held where they are on the clean face, as spectra are aligned in practice. A measured spectrum counts from the sample's Fermi level, and so lies several eV lower, so it's the distances between the lines here, the substrate's included, that compare with one. A shift is this line less the other, so that a positive one is a higher binding energy. Its initial-state part is the change in the depth of the shell's Kohn–Sham level without a hole, and its final-state part is the rest, which is negative where the hole is better screened. Satellites, multiplets and vibrations are left out.", "method": "Plane-wave PAW DFT in VASP 6.6.1, in r²SCAN, HSE06 and PBEsol, all on that one structure, with a cutoff of 450 eV, real-space projectors, Gaussian smearing of 0.05 eV, the Γ point, and the Coulomb kernel cut off across the vacuum. The PAW files are N_GW, O, Si_GW, H, Hf_sv_GW and F. Each energy is the difference of two self-consistent total energies, with and without the hole (ΔSCF). The hole is spherical and has no spin, and the rest of the core is frozen. The runs have no spin. The electron leaves the slab. Our own classical correction turns the thin slab, with a hole in every cell, into a thick solid with one hole. It treats the hole as a charge in a layered dielectric (after Komsa and Pasquarello, Phys. Rev. Lett. 110, 095505, 2013), whose permittivity is the slab's own answer to a field in r²SCAN. With a hole the bands' fillings are held, with few or no empty bands, so VASP's warnings of too few bands and of their order are expected. The energy is minimised until a step gains under 3 meV, or for at most 16 steps (twice, if those still gain over 30), in PBEsol from the ground state's orbitals, and then in each other functional from the last one's. That aims at the state which grows out of the ground state, though where the hole pulls an empty level down, electrons can drift into it. Charges are Bader's, from critic2, and count the hole's own. They're only a rough guide to a shift, since a hole makes its atom's basin swell, and the border between two atoms of one element moves easily. So a species' gain of Bader electrons overstates what the hole draws from the slab, most of all where its atom is bonded to the surface. A bond here is a distance within about 0.4 Å of the sum of two covalent radii.", "scale": "The calculation gives only differences, so each functional is made to match one measured line of each element, which no shift depends on: Hf 4f7/2 at 14.2 eV from the Fermi level in hafnium (as given by the X-Ray Data Booklet), with HSE06 made to match r²SCAN on HfCl4 gas instead; F 1s at 694.31 eV in HF gas (as given by Beach, 1985); N 1s at 405.52 eV in NH3 gas (as given by Jana and Herbert, 2023); O 1s at 539.9 eV in H2O gas (as given by Ozaki et al., 2016); Si 2p3/2 at 107.1 eV in SiH4 gas (our estimate from the 107.3 eV that Ozaki et al., 2016 give for Si 2p, which we take for the doublet's centre). ", "known_errors": "Our lab check was on OH, water and small molecules on oxides, half of them on TiO₂. r²SCAN missed 14 measured shifts between two lines of one element in one sample by 0.30 eV on average, or 11% of their mean size (HSE06 by 0.31 eV and PBEsol by 0.29 eV), and by 1.1 at most, and had the right sign in 14 of the 14 of 0.2 eV or more. It missed 4 distances between lines of unlike elements by 0.34 eV on average, or 0.16% (HSE06 by 0.26 eV and PBEsol by 0.53 eV), and by 0.5 at most. That met our own marks. It had no case like this one, with such a species on this sort of substrate, so these values' errors may be larger. A transition metal's own line in a compound is less sure: r²SCAN missed 6 measured shifts of Ti, Cr, Fe and Co between gases by 0.45 eV on average, or 18% (HSE06 by 0.30 eV). The scale of Hf is set in a metallic crystal, and carries over to other materials less well. On such scales r²SCAN's binding energies of gases were off from measurements by -0.1 to +0.1 eV for Sn, -1.2 to -0.3 eV for Ti, -1.1 to -0.3 eV for Cr, +0.3 to +0.4 eV for Fe and +0.2 to +0.9 eV for Co (at most 0.3%), and no other element was tested. A distance between such a line and another element's has that error too, and shifts between like compounds should be surer. On the molecules by which we chose the PAW files, r²SCAN's shifts differed on average from those of all-electron PySCF, whose whole core relaxes, by 0.04 eV for Hf (2%; 3 molecules; 0.25 eV in the final-state part alone), 0.03 eV for F (3%; 8 molecules; 0.01 eV in the final-state part alone), 0.04 eV for N (1%; 8 molecules; 0.02 eV in the final-state part alone), 0.03 eV for O (2%; 8 molecules; 0.05 eV in the final-state part alone) and 0.18 eV for Si (7%; 6 molecules; 0.11 eV in the final-state part alone). In tests on a few insulators and semiconductors, a line moved by 0.03 eV on average and 0.16 at most with the holes twice as far apart, at the same coverage (21 holes, in PBEsol); by 0.03 eV on average and 0.10 at most with a thicker slab (9 holes, in PBEsol); by 0.01 eV on average and 0.08 at most with a finer k-mesh (15 holes, in PBEsol); by 0.03 eV on average and 0.13 at most with a cutoff of 600 eV and exact projectors (9 holes, in r²SCAN). Between our thin slabs of one compound, the distance of the substrate's own lines from each other varies by up to about 0.4 eV (0.7 in SrTiO₃). No shift of a surface species from a free molecule was checked against measurements, and such a one also has the error of the face's vacuum level. The lines are for this coverage, and include the field of the species in the other cells. In three PBEsol tests outside metals, a quarter of the coverage moved a line by 0.14 to 0.37 eV, or 14 to 27% of the species' change to the vacuum level. A line also depends on its structure: bonds 0.02 Å shorter moved one molecule's Hf 4f by 0.22 eV.", "substrate": {"about": "Its own lines are of a hole on one atom near the clean slab's middle, which is only 5 Å under its outermost atoms, moved by their initial-state shifts to the mean of that element's atoms there.", "binding_energy_eV": {"Si 2p3/2": {"r²SCAN": 106.66, "HSE06": 106.7, "PBEsol": 106.46}, "N 1s": {"r²SCAN": 402.2, "HSE06": 402.26, "PBEsol": 402.29}, "O 1s": {"r²SCAN": 536.35, "HSE06": 536.32, "PBEsol": 536.35}}, "standard_deviation_of_those_atoms'_levels_in_r²SCAN_eV": {"Si": 0.25, "N": 0.28, "O": 0.31}, "electronic_permittivity_in_the_slab's_middle_in_r²SCAN": 3.3, "change_of_the_vacuum_level_from_the_clean_face's_in_r²SCAN_eV": 1.3}, "lines": [{"line": "Hf 4f7/2", "atom": "Hf1", "which_is": "Hf in HfF4, bonded to 4 F, and to 2 N of the surface", "atoms_like_it_with_itself": 1, "bond_lengths_ang": {"F": [1.91, 1.91, 1.97, 1.98], "surface N": [2.41, 2.41]}, "height_over_the_clean_face's_outermost_heavy_atom_ang": 1.2, "binding_energy_eV": {"r²SCAN": 22.28, "HSE06": 22.29, "PBEsol": 21.85}, "shifts": [{"from": "free HfF4's Hf bonded to 4 F", "eV": {"r²SCAN": -2.93, "HSE06": -2.98, "PBEsol": -3.01}, "initial-state_part_in_r²SCAN_eV": -1.52, "final-state_part_in_r²SCAN_eV": -1.41}], "in_r²SCAN": {"bader_charge_without_and_with_the_hole_e": [2.72, 2.95], "species'_gain_of_bader_electrons_with_the_hole": 0.24, "correction_for_the_hole's_images_already_included_eV": 3.01}}, {"line": "F 1s", "atom": "F2", "which_is": "F in HfF4, bonded to Hf", "atoms_like_it_with_itself": 2, "bond_lengths_ang": {"Hf": [1.91]}, "height_over_the_clean_face's_outermost_heavy_atom_ang": 2.3, "binding_energy_eV": {"r²SCAN": 689.51, "HSE06": 689.45, "PBEsol": 689.5}, "shifts": [{"from": "free HfF4's F bonded to Hf", "eV": {"r²SCAN": -3.09, "HSE06": -3.15, "PBEsol": -3.12}, "initial-state_part_in_r²SCAN_eV": -2.04, "final-state_part_in_r²SCAN_eV": -1.05}], "in_r²SCAN": {"bader_charge_without_and_with_the_hole_e": [-0.69, 0.05], "species'_gain_of_bader_electrons_with_the_hole": 0.13, "correction_for_the_hole's_images_already_included_eV": 3.15}}, {"line": "F 1s", "atom": "F3", "which_is": "F in HfF4, bonded to Hf", "atoms_like_it_with_itself": 2, "bond_lengths_ang": {"Hf": [1.97]}, "hydrogen_bonds": ["accepted from O, 1.96 Å from the H"], "height_over_the_clean_face's_outermost_heavy_atom_ang": 0.5, "binding_energy_eV": {"r²SCAN": 689.85, "HSE06": 689.78, "PBEsol": 689.8}, "shifts": [{"from": "free HfF4's F bonded to Hf", "eV": {"r²SCAN": -2.75, "HSE06": -2.82, "PBEsol": -2.82}, "initial-state_part_in_r²SCAN_eV": -1.52, "final-state_part_in_r²SCAN_eV": -1.23}], "in_r²SCAN": {"bader_charge_without_and_with_the_hole_e": [-0.75, 0.02], "species'_gain_of_bader_electrons_with_the_hole": 0.11, "correction_for_the_hole's_images_already_included_eV": 2.93}}, {"line": "N 1s", "atom": "N4", "which_is": "surface N bonded to 2 H and Si, and to Hf of the species", "atoms_like_it_with_itself": 2, "bond_lengths_ang": {"H": [1.02, 1.02], "Si": [1.74], "species Hf": [2.41]}, "hydrogen_bonds": ["donated to O, 2.28 Å from the H"], "height_over_the_clean_face's_outermost_heavy_atom_ang": -0.5, "binding_energy_eV": {"r²SCAN": 404.2, "HSE06": 404.25, "PBEsol": 404.14}, "shifts": [{"from": "the substrate's own line", "eV": {"r²SCAN": 2.0, "HSE06": 1.98, "PBEsol": 1.85}, "initial-state_part_in_r²SCAN_eV": 1.16, "final-state_part_in_r²SCAN_eV": 0.84}], "in_r²SCAN": {"bader_charge_without_and_with_the_hole_e": [-1.68, -1.47], "correction_for_the_hole's_images_already_included_eV": 2.74}}], "agreement_of_the_functionals": {"shifts_whose_sign_they_agree_on": 4, "shifts_whose_sign_they_disagree_on": 0, "their_mean_span": "0.09 eV, or 3% of the shifts' mean size"}, "clean_face's_top_atoms'_binding_energies_in_r²SCAN_eV": ["N bonded to H and 2 Si, 1.9 Å deep: 402.54", "N bonded to H and 2 Si, 1.5 Å deep: 403.23", "N bonded to 2 H and Si, 0.0 Å deep: 403.89", "N bonded to 3 Si, 2.8 Å deep: 402.23"], "structure": {"about": "In Å, with z along the outward normal. The atoms with lines are numbered, and the rest of the species and the slab's nearest atoms follow.", "cell_ang": [[10.922, 0.0, 0.0], [0.068, 10.791, 0.0], [0.0, 0.0, 24.0]], "atoms": ["Hf1 0.00 0.00 0.00", "F2 0.75 1.34 1.13", "F3 -1.64 0.83 -0.72", "N4 1.03 1.42 -1.65", "F -0.64 -1.06 1.46", "F 1.53 -1.08 -0.65", "H 0.89 2.41 -1.42", "H 2.03 1.24 -1.52", "Si 0.53 1.11 -3.29", "H 2.68 -2.29 -1.30", "H -3.50 0.44 -1.16", "N -1.07 -1.81 -1.18", "H -0.54 -2.63 -0.89", "H -1.99 -1.88 -0.74", "O -0.29 -0.29 -3.29", "O 3.32 -2.97 -1.58", "N -0.34 2.47 -3.99", "O -4.40 0.26 -1.47", "N 1.81 1.20 -4.49", "O 0.21 4.41 -2.28", "Si -1.17 -1.62 -2.91", "H -6.79 -0.28 -2.72"]}, "run_times": ["the ground state of a slab in VASP, in PBEsol and then r²SCAN and then HSE06, with its answer to a field (120 atoms): 752 s on 16 vCPUs (AMD EPYC).", "a core hole of a slab in VASP, in PBEsol and then r²SCAN and then HSE06, 4 runs (120 atoms): 586 to 895 s each on 16 vCPUs (AMD EPYC, Intel Xeon)."]}